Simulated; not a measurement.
{"defect": "interstitial F", "place": "1.9 Å from the electrode's outer plane at interface 1", "stack": "orthorhombic Hf₀.₅Zr₀.₅O₂ between W(001) electrodes", "series": ["Interstitial F, in a stack of orthorhombic Hf₀.₅Zr₀.₅O₂ between W(001) electrodes, by its depth", "Interstitials at interface 1, in a stack of orthorhombic Hf₀.₅Zr₀.₅O₂ between W(001) electrodes, by the element", "Interstitial F at the interface, for orthorhombic Hf₀.₅Zr₀.₅O₂ between electrodes, by the electrode"], "model": "The clean cell has 258 atoms and an area of 133 Å², with sides of 11.4 and 11.7 Å. It repeats the electrode and the oxide with no vacuum, so it's a shorted capacitor with two interfaces, whose outer planes of metal are 18.3 Å apart. The electrode is 6 atomic planes of bcc W(001). It's strained by +3.0% and −1.2% in the plane, to fit the oxide, which has r²SCAN's lattice. The oxide has its exact formula, with no further oxygen for the electrode. Its interior is polarised across the layers, from interface 2 towards interface 1, and its planes of Hf and Zr alternate. From interface 1 to 2, its planes of 10 cations have 10, 20, 20, 20, 20, 18 and 12 O atoms before, between and after them. At interface 2 the electrode has drawn O outwards, so that the oxide's outer layers there are rebuilt and have O vacancies of their own. The learned potential PET-MAD annealed its faces from 2200 K, with springs that kept the electrode whole and the layers from mixing. r²SCAN took the lowest of 3 such stacks, tried 14 local disturbances on it (none of the last round lowered it by over 0.06 eV), and relaxed its atoms and period. It is one model, and a real interface has many structures.", "method": "Plane-wave PAW DFT, with waves that fade out about a cutoff of 510 eV and end at 561, a shifted 2×2×1 k-mesh and 0.2 eV of Gaussian smearing, extrapolated to none. The meta-GGA r²SCAN relaxed all the atoms. The screened hybrid HSE06, the meta-GGA LAK and the GGA PBEsol are single points on its structures. Each functional's last run had a search for lower electronic states, and a free spin unless a note says otherwise. A hybrid gives the oxide the widest gap of these, and is the least suited to the metal. The learned potential PET-MAD tried it in 14 voids of this region, and relaxed 29 more starts around the best. r²SCAN relaxed 5 of the resulting forms. Before r²SCAN's lowest form was chosen, another learned potential relaxed 64 distortions of the best so far, and r²SCAN relaxed 3 of the new forms that it gave. The lattice is the clean stack's. Every formation energy includes r²SCAN's step to a 4×4×1 mesh, which is +0.03 eV. The oxide's band edges are its bulk's in the same functional, lined up by the potential at its inner atoms. The cell is neutral, so any charge on the defect comes from the electrodes, whose Fermi level sets it. Every value is for this cell's 7.5 × 10¹³ defects per cm², with no correction to a lone defect. Inside the oxide that density favours smaller charges, lowers a positive defect's levels and raises a negative one's. No value has vibrations or temperature.", "known_errors": "Against 10 measured barriers for electrons, in stacks with stoichiometric interfaces, HSE06 was 1.34 eV off on average (42% of their size), mostly too low. That failed our check, as it did no better between like cases than predicting no change. Against 8 measured barriers for electrons, in stacks with oxidised interfaces, HSE06 was 0.80 eV off on average (25% of their size), mostly too low. That failed our check, as it did no better between like cases than predicting no change. A defect's shift of the barrier had the measured sign in 9 of 9 cases in HSE06, as a median over sites, though 7 of those medians were under 0.1 eV. No formation energy or size of a shift was checked. Where this model's barriers differ from a real gate's, a defect inside the oxide can take another charge there, and its energy differs by about its charge times that. In r²SCAN, doubling the cell's area (at one k-point) lowered the formation energies of charged defects inside the oxide by 0.07 to 0.21 eV in HfO₂ (four cases, averaging 3.5% of their mean size) and by 0.4 to 0.5 eV in SiO₂ (three, 23%). It moved two in amorphous Al₂O₃ by −0.1 and +0.7 eV, the second of which had rebuilt the small cell's glass, and two at an interface by up to 0.06 eV. A harder search, from other random starts, agreed within 0.02 eV in 22 of 23 sampled cases, and lowered one O vacancy in a glass by 1.4 eV (23%). Both used only PET-MAD. Further starts from another learned potential lowered 5 of 50 cases by over 0.1 eV, by a median of 0.4 eV (19%) and up to 4.8, and the method says whether this case had those. No search annealed, so a lower form can still be missed, above all in a glass.", "notes": ["In PBEsol the oxide's inner atoms hold a little charge at the Fermi level, in the tails of the electrode's states or in states of their own.", "In LAK the spins of far atoms differ from the clean stack's, which adds noise to that energy."], "conventions": "A formation energy exchanges atoms with F₂ molecules. Edges and peaks count from the Fermi level, and the near atoms' places from the defect, with z rising through the oxide from interface 1 to 2. The barrier runs from the Fermi level to the oxide's conduction edge. The bands' shift fades towards a far electrode because the two are shorted. The barrier's shift follows that of the bands back to the nearer interface, and a positive one raises the electrode's effective work function. A peak is one in the density of Kohn–Sham states on the oxide's atoms near the defect, between −5 and +2.8 eV, and isn't a charge transition level. An orbital of both spins that lay wholly on those atoms would count as two states.", "formation_energy_eV": {"HSE06": -4.31, "LAK": -4.59, "r²SCAN": -4.71, "PBEsol": -4.36}, "electron_barrier_of_the_clean_interface_eV": {"HSE06": 1.09, "LAK": 0.78, "r²SCAN": 0.76, "PBEsol": 0.59}, "shift_of_that_barrier_eV": {"HSE06": -0.04, "LAK": -0.04, "r²SCAN": -0.03, "PBEsol": -0.03}, "agreement_of_the_functionals": {"formation_energy": "the same sign in all, with a spread of 0.40 eV, or 9% of its mean size", "shift_of_the_barrier": "the same sign in all, with a spread of 0.01 eV"}, "relaxed_structure": {"r²SCAN": {"bonds_angstrom": {"F259": {"Hf95": 2.09, "Hf94": 2.19, "W71": 2.48}}, "new_bonds_between_host_atoms_angstrom": {"Hf94–O105": 2.16}, "broken_bonds_angstrom": {"W67–W71": 4.06, "W71–Hf94": 4.37, "W72–Hf94": 3.81}, "largest_move_of_a_host_atom_angstrom": {"within 5 Å": 0.75, "beyond": 0.12}, "near_atoms_angstrom": {"F259": [0.0, 0.0, 0.0], "Hf95": [0.93, -1.79, 0.56], "Hf94": [-0.44, 2.05, 0.61], "W71": [-0.51, -1.53, -1.88], "O84": [1.57, 2.08, 0.18], "O113": [0.09, 0.96, 2.46], "O114": [-0.78, -1.71, 1.9], "O104": [2.28, -0.69, 1.77], "W67": [1.94, 1.71, -1.78], "O100": [-2.17, 1.54, 1.68], "W72": [-2.81, 0.5, -1.94], "Zr124": [-1.59, -0.05, 3.14], "W56": [-0.53, 1.05, -3.37], "O83": [-3.51, -0.66, -0.35], "Hf92": [-2.67, -2.33, 0.78], "Zr125": [1.96, 1.09, 3.16], "O103": [-3.27, -0.71, 2.08]}}}, "other_minima_without_the_electronic_search": {"r²SCAN": [{"eV_higher": 0.19, "bonded_to": "two Hf and one W"}, {"eV_higher": 0.4, "bonded_to": "two Hf and two W"}, {"eV_higher": 0.46, "bonded_to": "two Hf and one W"}, {"eV_higher": 0.55, "bonded_to": "two Hf and one W"}]}, "electrons": {"HSE06": {"oxide_edges_nearest_the_defect_in_the_clean_stack_eV": {"valence": -4.48, "conduction": 1.09}, "those_edges_as_the_layer_of_defects_shifts_them_eV": {"valence": -4.51, "conduction": 1.06}, "peaks_that_it_adds_in_that_gap": "none found", "bader_electrons_gained_by_the_electrode": -0.53, "bader_charges": {"F259": -0.84, "Hf95": 2.26, "Hf94": 2.49, "W71": -0.26}, "their_changes_from_the_clean_stack": {"Hf95": 0.19, "Hf94": 0.25, "W71": 0.42}, "spin_on_the_near_atoms_muB": 0.0, "shift_of_the_oxide's_bands_eV_by_distance_from_that_interface": {"4 Å": -0.03, "7 Å": -0.03, "9 Å": -0.01, "12 Å": -0.01, "14 Å": 0.0}}, "LAK": {"oxide_edges_nearest_the_defect_in_the_clean_stack_eV": {"valence": -3.8, "conduction": 0.78}, "those_edges_as_the_layer_of_defects_shifts_them_eV": {"valence": -3.82, "conduction": 0.76}, "peaks_that_it_adds_in_that_gap": "none found", "bader_electrons_gained_by_the_electrode": -0.57, "bader_charges": {"F259": -0.84, "Hf95": 2.26, "Hf94": 2.49, "W71": -0.28}, "their_changes_from_the_clean_stack": {"Hf95": 0.18, "Hf94": 0.22, "W71": 0.44}, "spin_on_the_near_atoms_muB": 0.06, "shift_of_the_oxide's_bands_eV_by_distance_from_that_interface": {"4 Å": -0.03, "7 Å": -0.03, "9 Å": -0.01, "12 Å": -0.01, "14 Å": 0.0}}, "r²SCAN": {"oxide_edges_nearest_the_defect_in_the_clean_stack_eV": {"valence": -3.69, "conduction": 0.76}, "those_edges_as_the_layer_of_defects_shifts_them_eV": {"valence": -3.72, "conduction": 0.73}, "peaks_that_it_adds_in_that_gap": "none found", "bader_electrons_gained_by_the_electrode": -0.52, "bader_charges": {"F259": -0.83, "Hf95": 2.21, "Hf94": 2.44, "W71": -0.24}, "their_changes_from_the_clean_stack": {"Hf95": 0.19, "Hf94": 0.25, "W71": 0.41}, "spin_on_the_near_atoms_muB": 0.0, "shift_of_the_oxide's_bands_eV_by_distance_from_that_interface": {"4 Å": -0.03, "7 Å": -0.02, "9 Å": -0.01, "12 Å": -0.01, "14 Å": 0.0}}, "PBEsol": {"oxide_edges_nearest_the_defect_in_the_clean_stack_eV": {"valence": -3.28, "conduction": 0.59}, "those_edges_as_the_layer_of_defects_shifts_them_eV": {"valence": -3.31, "conduction": 0.56}, "peaks_that_it_adds_in_that_gap": "none found", "bader_electrons_gained_by_the_electrode": -0.45, "bader_charges": {"F259": -0.8, "Hf95": 2.11, "Hf94": 2.33, "W71": -0.2}, "their_changes_from_the_clean_stack": {"Hf95": 0.19, "Hf94": 0.26, "W71": 0.38}, "spin_on_the_near_atoms_muB": 0.0, "shift_of_the_oxide's_bands_eV_by_distance_from_that_interface": {"4 Å": -0.03, "7 Å": -0.02, "9 Å": -0.01, "12 Å": -0.01, "14 Å": 0.0}}}, "run_times": ["survey of an interstitial's places with the learned potential PET-MAD (259 atoms): 186 s on 16 vCPUs (AMD EPYC).", "search of the defect's forms with the learned potential PET-MAD (259 atoms): 345 s on 16 vCPUs (Intel Xeon).", "relaxation with r²SCAN, 9 runs (258 to 259 atoms): 137 to 2,558 s each on 16 vCPUs (AMD EPYC, AMD EPYC 9755, Intel Xeon, Intel Xeon 6975P-C, Intel Xeon Platinum 8259CL).", "single point with r²SCAN, 4 runs (258 to 259 atoms): 420 to 2,690 s each on 32 vCPUs (AMD EPYC, AMD EPYC 9755, Intel Xeon).", "relaxations with a learned potential, and not DFT (259 atoms): 10 s on one shared H100.", "single point with HSE06, 2 runs (258 to 259 atoms): 244 to 363 s each on one H100.", "single point with LAK, 2 runs (258 to 259 atoms): 1,555 to 9,958 s each on 32 vCPUs (AMD EPYC, Intel Xeon).", "single point with PBEsol, 2 runs (258 to 259 atoms): 696 to 1,498 s each on 32 vCPUs (AMD EPYC, Intel Xeon)."]}